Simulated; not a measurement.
{"formula": "LaAs2", "space_group": "Cc", "property": "point defect", "of": {"defect": "P on As's site", "site": ["As", "4a", 0.3201, 0.3735, 0.9687]}, "method": {"name": "HSE06 supercell at one k-point, with the atoms held where r²SCAN left them after a search in PBEsol, and corrected for its size", "program": "VASP 6.6.1, with our DFT code for the band gap and the permittivities, and pydefect 0.10.1 for the correction"}, "notes": ["VASP then ran HSE06 on one of the defect's structures and on the perfect cell, with the atoms held. Those are the states that were stable in r²SCAN or might become so, and the hybrid hasn't tested any other charge. The valence-band top is the perfect cell's highest level, moved by r²SCAN's step from its k-point to the true top, and the gap of 1.1 eV is HSE06's by our DFT code.", "An electron that might trap itself beside it wasn't sought. Only the nearest neighbours are listed, so longer bonds may be left out."], "caution": "Some of these results are doubtful; see the notes after them.", "values": {"host_band_gap_eV": 1.05, "stable_charges": [0], "transition_levels": []}, "structure": {"cell": {"a": 12.981, "b": 14.556, "c": 9.155, "beta": 134.81}, "sites": [["La", "4a", 0, 0.0405, 0], ["La", "4a", 0.1048, 0.4584, 0.304], ["La", "4a", 0.1833, 0.2218, 0.6023], ["La", "4a", 0.3898, 0.1973, 0.2067], ["As", "4a", 0.0803, 0.1286, 0.7864], ["As", "4a", 0.2029, 0.3772, 0.0967], ["As", "4a", 0.2926, 0.1274, 0.4276], ["As", "4a", 0.3136, 0.0256, 0.6752], ["As", "4a", 0.3201, 0.3735, 0.9687], ["As", "4a", 0.3947, 0.3725, 0.6937], ["As", "4a", 0.479, 0.1188, 0.9879], ["As", "4a", 0.4858, 0.2477, 0.6289]], "relaxed_in": "r²SCAN", "starting_structure": "a measured one from the Crystallography Open Database"}, "ground_state": {"method": "r²SCAN", "program": "our DFT code", "energy_above_hull_meV_per_atom": 0, "magnetic_order": "none"}, "notes_on_the_results": {"notes": ["Charges from +2 to −2 were calculated, in a supercell of 48 atoms whose images lie 9.8 Å apart. There, at one mean-value k-point, away from Γ, VASP relaxed 17 defect structures with PBEsol, and then, with r²SCAN, the best at each charge that the defect held. A relaxation stops, often at its first step in the second functional, once it is predicted to gain under 4 meV more in the first or 8 meV in the second, and that gain is counted. One that runs out of steps may have up to 50 meV left. The size correction (after Kumagai and Oba) uses a static permittivity of 25 to 26 by axis. Of three sites it is on the one that is lowest at a charge of 0, by 0.01 and 0.06 eV in PBEsol. Its other charges were started only there, and on another site its levels may differ. Of the eight sites that As has, only three were calculated.", "The defect is neutral at every Fermi level, with no level found in the gap. No positive state was found to be stable in the gap. No negative state was found to be stable in the gap.", "Counting from the valence-band top, the study from r²SCAN's energies, in the same gap, has no level in the gap.", "At a charge of 0, it has 2 As at 2.35 Å, where As had 2 As at 2.45 to 2.49 Å.", "Much of the conduction-band bottom lies on La, whose 4f levels r²SCAN misplaces, so the defect's levels are less sure than usual.", "Another form of this crystal is 1 meV per atom lower, so this one may be unstable to a distortion that this supercell can't hold.", "The remaining notes are on the crystal's structure and ground state.", "At its size, the gap in r²SCAN is typically 20 to 40% too narrow, by our tests, and can be under half the real one."], "on_the_method": {"known_error": "This sort of defect wasn't checked systematically, but donors' levels deeper than 0.1 eV were 0.3 eV from measured ones on average, and anion vacancies' 0.5 eV."}}, "run_times": {"this_property": ["Our DFT code, r²SCAN single point (24 atoms, 16 k-points): 32 s on 4 vCPUs (Intel Xeon).", "Our DFT code, HSE06 single point with band energies (24 atoms, 3×3×3 k-mesh, bands at 3 k-points): 11 min on 32 vCPUs (Intel Xeon).", "Our DFT code, r²SCAN single point with band energies (24 atoms, 36 k-points, bands at 4 k-points): 29 s on 16 vCPUs (Intel Xeon).", "Our DFT code, r²SCAN DFPT Γ-point phonons, permittivity and Born charges with their ground state (24 atoms, 48 k-points, further k-points of its own for the field's response): 14 min on 16 vCPUs (Intel Xeon).", "pydefect, finite-size charge corrections, 12 runs: 2 to 3 s each on 4 vCPUs (Intel Xeon), summing to 27 s.", "Its runs, timed or not, include those on the perfect crystal, and the semilocal search for the defect's structures."]}}